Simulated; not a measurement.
{"formula": "Cu3AuS2", "space_group": "P1", "property": "spin–orbit splittings at the band edges", "method": {"name": "r²SCAN with spin–orbit coupling", "program": "dft", "known_error": "In our tests on 11 semiconductors with no atom heavier than tellurium, r²SCAN's split-off energies were typically 5% under the measured ones (in Carrier and Wei, arXiv:cond-mat/0403409), while its gaps are usually too narrow, and its spin splittings have had only one test against measurement (Sakano et al., arXiv:1205.3005)."}, "notes": ["The bands, and so the gap, were made self-consistent with spin–orbit coupling, with no atom moved.", "Coordinates of k are in the reciprocal axes of the conventional cell.", "The remaining notes are on the crystal's structure and ground state.", "r²SCAN puts Cu's and Ag's filled d levels too high, so such a compound's gap is typically 0.6 to 1.1 eV too narrow, and can close."], "caution": "Some of these results are doubtful; see the notes after them.", "structure": {"cell": {"a": 4.015, "b": 4.547, "c": 5.902, "alpha": 86.36, "beta": 88.67, "gamma": 77.95}, "sites": [["Cu", "1a", 0, 0, 0], ["Cu", "1a", 0.2867, 0.4772, 0.5858], ["Cu", "1a", 0.5649, 0.4271, 0.1937], ["Au", "1a", 0.7389, 0.9255, 0.5813], ["S", "1a", 0.4462, 0.1893, 0.8871], ["S", "1a", 0.992, 0.6392, 0.2781]], "relaxed_in": "r²SCAN", "starting_structure": "a calculated one from the Alexandria database"}, "values": {"r²SCAN_gap_without_the_coupling_eV": 0.56, "r²SCAN_gap_with_the_coupling_eV": 0.5, "valence_top_at": "zone-boundary point k = (0, 0, 0.5)", "conduction_bottom_at": "near k = (0.5, 0.5, 0.02)", "valence_spin_splitting_meV": 0, "valence_spin_splitting_coefficient_α_eV_Å": 0.1, "conduction_spin_splitting_meV": 8, "conduction_spin_splitting_coefficient_α_eV_Å": 0.25}, "ground_state": {"method": "r²SCAN", "program": "dft", "energy_above_hull_meV_per_atom": 48, "magnetic_order": "none"}, "notes_on_the_results": {"notes": ["r²SCAN's gap with the coupling, 0.50 eV, is well under HSE06's with spin–orbit coupling, 1.12, which can make the spin splittings many times too large.", "Without the coupling, neither edge is a threefold level that lies clear of the other bands, so no split-off energy is given.", "Spins at the valence edge: the band's two branches lie within 1 meV of each other. Near the zone-boundary point k = (0, 0, 0.5) they part by 2αk, with a linear coefficient α of 0.10 eV Å roughly along [1 −3 1], 0.08 roughly along [3 1 2], and 0.05 at right angles to both. The spins mix Rashba's pattern with a radial one. Their component along any one axis makes up at most 52% of their squared length, with each direction of k weighted by its splitting squared. Rashba's pattern makes up 82% of the spins' squared length, with the same weights.", "Spins at the conduction edge: the band's two branches lie 8.5 meV apart. The edge lies 0.022 Å⁻¹ from the zone-boundary point k = (0.5, 0.5, 0), where time reversal makes them meet, and under 1 meV lower than the band there. Near that point they part by 2αk, with a linear coefficient α of 0.25 eV Å along [1 −3 −3], 0.11 roughly along [3 −1 1], and next to nothing at right angles to both. The spins mix Rashba's pattern with Dresselhaus's. Their component along any one axis makes up at most 85% of their squared length, with each direction of k weighted by its splitting squared. Rashba's pattern makes up 17% of the spins' squared length, with the same weights."]}, "run_times": {"this_property": ["r²SCAN+SOC single point with band energies (6 atoms, 144 k-points, with a search for the band edges over many further k-points): 28 s on 16 vCPUs (AMD EPYC)."]}}